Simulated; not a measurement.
{"formula": "Bi2NiGeO6", "space_group": "R3", "property": "magnetic ordering temperature, exchange couplings and magnons", "method": {"name": "r²SCAN+U (U = 2.4 eV on Ni) fit to collinear orders' energies, with a classical Monte Carlo", "program": "The DFT code and UppASD 6.0.2", "known_error": "On oxides and fluorides with a U it was mostly too low, and came within a quarter of the measured ordering temperature for 7 of 9 in our first test but only 1 of 11 in a second, where it gave 0.1 to 2 times the measured one, and it was far too high for a ferromagnetic iodide."}, "notes": ["The couplings are from the energies of collinear orders, with the relaxed crystal held. 12 runs were made, in cells of up to 40 atoms. The k-meshes have 16 to 36 points.", "The magnons are from linear spin-wave theory without anisotropy.", "The Curie–Weiss temperature is much rougher than an ordering temperature, and can have the wrong sign where couplings compete.", "A coupling's neighbours are the number of such pairs that an atom of its first site has, on average.", "With the same couplings, quantum spins S would have mean-field and Curie–Weiss temperatures (S + 1)/S times as large as these classical ones.", "With a U the couplings and magnons may still be too strong. Classical spins order too low, which can hide that in the temperature.", "The values leave out spin–orbit coupling.", "The remaining notes are on the crystal's structure and ground state.", "In our tests on oxides of divalent Mn or Ni, the gap in r²SCAN with a U was mostly too narrow, by up to 1.8 eV.", "With spin–orbit coupling a gap in r²SCAN+U is usually too narrow, so it needn't be nearer the real one than the gap without.", "r²SCAN+U can choose the wrong magnetic order, or give one to a crystal that really has none."], "caution": "Some of these results are doubtful; see the notes after them.", "values": {"neel_temperature_K": 5.2, "mean_field_temperature_K": 13, "curie_weiss_temperature_K": -36, "model_keeps_the_order": true, "magnon_bandwidth_meV": 6.5, "fastest_magnon_speed_km_per_s": 3.9, "slowest_magnon_speed_km_per_s": 0.81, "mean_spins_with_what_they_induce_μB": {"Ni": 2.0}, "chief_couplings": [{"pair": "Ni–Ni", "distance_Å": 5.52, "neighbours": 6, "spins": "67% opposed", "J_meV": -0.79}, {"pair": "Ni–Ni", "distance_Å": 5.55, "neighbours": 6, "spins": "67% opposed", "J_meV": -0.8}, {"pair": "Ni–Ni", "distance_Å": 7.83, "neighbours": 6, "spins": "parallel", "J_meV": 0.04}]}, "structure": {"cell": {"a": 5.524, "c": 13.636}, "sites": [["Bi", "3a", 0, 0, 0], ["Bi", "3a", 0, 0, 0.5005], ["Ni", "3a", 0, 0, 0.2257], ["Ge", "3a", 0, 0, 0.721], ["O", "9b", 0.0006, 0.441, 0.4559], ["O", "9b", 0.115, 0.7487, 0.2945]], "relaxed_in": "r²SCAN+U (U = 2.4 eV on Ni)", "starting_structure": "a calculated one from the Alexandria database"}, "ground_state": {"method": "r²SCAN+U", "program": "dft", "energy_above_hull_meV_per_atom": 66, "magnetic_order": "antiferromagnetic"}, "notes_on_the_results": {"notes": ["They are fitted to E = −Σ J e·e over pairs of unit vectors, so a positive J favours parallel spins. There are 3 couplings, out to 7.8 Å, which take in those of longer bonds. The fit misses the energies by 0.01 meV per spin, where those energies span 6.4 meV per spin.", "All of one atom's couplings add up to: Ni +3.42 meV. In such a sum each counts as positive where it favours this order. In the model, parallel spins lie 6.4 meV per spin above this order, with the structure held.", "In the model this order is stable against every small turn, so no spiral, canting or other order lies lower.", "Couplings that oppose this order cancel 48% of those that favour it. The Monte Carlo's figure is sensitive to errors in that share."]}, "run_times": {"this_property": ["r²SCAN+U single point, 10 runs (spin-polarised): from 11 s (20 atoms, 32 k-points) to 25 s (40 atoms, 3×3×3 k-mesh) on 16 vCPUs (AMD EPYC), summing to 2.7 min.", "r²SCAN+U single point, 2 runs (20 atoms, 32 k-points, spin-polarised): 17 to 20 s each on 4 vCPUs (AMD EPYC).", "UppASD, classical Heisenberg Monte Carlo temperature scan with the model's ground state and spin waves (2 spins and 18 couplings per cell, supercells of some thousands of spins): 13 s on 16 vCPUs (Intel Xeon).", "Together these used 50 vCPU-minutes."]}}